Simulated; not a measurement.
{"formula": "Cs3Pm3PaS8", "space_group": "R-3m", "property": "electric field gradients and quadrupole couplings", "method": {"name": "r²SCAN+rVV10", "program": "our DFT code", "known_error": "In our tests on 74 crystals, none a known magnet or with a U, 83 quadrupole couplings lay typically 10% from the measured ones, but small ones can be far off, and in four salts with nearly degenerate d orbitals Fe's Mössbauer splittings were mostly 1.6 to 3 times too large."}, "notes": ["The gradients are for atoms at rest. Vzz is the tensor's principal value of largest size. A coupling is the size of eQVzz/h, for the isotope's tabulated quadrupole moment Q (Stone, IAEA, INDC(NDS)-0833, 2021). A site's number counts its element's sites in the structure's order.", "Spin–orbit coupling is left out, which can move the gradients at and beside Pa. In our tests it moved some heavy elements' by next to nothing, and Bi's in Bi₂Se₃ by over half.", "The gradients are those of the magnetic state, whose order, uneven filling of the orbitals or slight distortion can give a site a gradient or an asymmetry that the structure's symmetry forbids. Where it makes a site's atoms differ, the largest is given. An NQR line leaves out the hyperfine field of that order, which would split it.", "Any hyperfine field from the 4f moments of Pm is left out.", "The remaining notes are on the crystal's structure and ground state.", "Few compounds of Pa have been made, so a missing competing phase is likelier than usual.", "Pm is calculated as trivalent, with its 4f electrons held in the core, so their moment and levels are left out. Its PAW file is pslibrary's, regenerated with an added f projector that was set by agreement with VASP.", "A partly filled 5f shell has several states in r²SCAN, and a calculation can end in one that is up to 0.1 eV per atom above the lowest, with another gap and another ranking of the magnetic orders.", "r²SCAN puts the filled 5f levels of protactinium too high and the empty ones too low, so the real gap may be much wider than r²SCAN's.", "The ground state's values with spin–orbit coupling are our DFT code's without it, plus the changes that VASP finds in r²SCAN, since our DFT code can't add it with our PAW files that hold 4f electrons in the core.", "r²SCAN+rVV10 can choose the wrong magnetic order, or give one to a crystal that really has none."], "caution": "The crystal's structure or ground state is in some doubt; see the notes after the results.", "values": {"sites": {"Cs": {"Vzz_1e21_V_per_m2": -13.8, "asymmetry": 0.41, "isotope": "133Cs", "quadrupole_coupling_size_MHz": 1.14, "highest_NQR_line_MHz": 0.241}, "Pm": {"Vzz_1e21_V_per_m2": null}, "Pa": {"Vzz_1e21_V_per_m2": null}, "S1": {"Vzz_1e21_V_per_m2": 0.51, "asymmetry": 0.0, "Vzz_axis": "along c", "isotope": "33S", "quadrupole_coupling_size_MHz": 0.86, "highest_NQR_line_MHz": 0.43}, "S2": {"Vzz_1e21_V_per_m2": -0.64, "asymmetry": 0.52, "Vzz_axis": "towards a neighbouring Pa", "isotope": "33S", "quadrupole_coupling_size_MHz": 1.07, "highest_NQR_line_MHz": 0.558}}}, "structure": {"cell": {"a": 8.27, "c": 24.435}, "sites": [["Cs", "9d", 0.5, 0, 0.5], ["Pm", "9e", 0.5, 0, 0], ["Pa", "3a", 0, 0, 0], ["S", "6c", 0, 0, 0.2716], ["S", "18h", 0.162, 0.838, 0.0605]], "relaxed_in": "r²SCAN+rVV10", "starting_structure": "a calculated one from the Alexandria database"}, "ground_state": {"method": "r²SCAN+rVV10", "program": "our DFT code", "energy_above_hull_meV_per_atom": 8, "magnetic_order_without_4f_moments": "ferromagnetic", "kind_of_order_is_decided_in_this_method": false}, "notes_on_the_results": {"notes": ["In 10²¹ V/m², Vzz comes out as +6.29 (asymmetry 0.05) at Pm. That isn't given as a value, since the 4f electrons are frozen as a round shell, which leaves out their own gradient.", "In 10²¹ V/m², Vzz comes out as +13.1 (asymmetry 0.00) at Pa. That isn't given as a value, since the f shell may be partly filled, and this calculation can't be relied on for which of its orbitals are filled.", "By Löwdin's projections, S1's p orbital along the axis of Vzz holds 1.58 electrons, and the two across it 1.61 each on average; S2's p orbital along the axis of Vzz holds 1.58 electrons, and the two across it 1.57 each on average. These counts move charge from anions to cations, so they compare only between sites with like neighbours, and to about 0.03 electron. In our tests an imbalance of under 0.2 electron followed the gradient poorly.", "The remaining notes are on the crystal's structure and ground state.", "The ground state's moments on protactinium are the spins alone, without the orbital moments that spin–orbit coupling brings. The real moments on protactinium, and their order, may be quite different, or they may vanish.", "The magnetic order is undecided, since the lowest states are too close to rank with confidence. The spins lie 8.3 Å or more apart and hardly couple, so they would be paramagnetic at all but the lowest temperatures.", "The gap depends on the order: in r²SCAN+rVV10 and on the same k-points, another state, with opposed spins and no net moment, has a gap that is 0.06 eV wider.", "The ground state's band edges weren't searched for again with spin–orbit coupling, so its gap with that may be too wide."]}, "run_times": {"this_property": ["Our DFT code, r²SCAN+rVV10 single point with electric field gradients (15 atoms, 108 k-points, spin-polarised): 30 s on 16 vCPUs (Intel Xeon).", "Our DFT code, r²SCAN+rVV10 single point (15 atoms, 108 k-points, spin-polarised): 41 s on 16 vCPUs (Intel Xeon).", "Together these used 19 vCPU-minutes."]}}